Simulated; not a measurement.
{"material": "amorphous SiO₂/largely crystalline HfO₂ with an oxide layer of 75% Ta and 25% Zr", "family": "dipole layers between amorphous silica and largely crystalline hafnia", "design": {"dopant": "Zr", "codopant": "Ta", "share": 75}, "added_cations_1e14_per_cm2": {"Ta": 5.44, "Zr": 1.81}, "method": "Learned potentials made this structure. NEP89 quenched the two films, and PET-MAD relaxed them, and then, with every mass set to 25 u, melted the middle of the stack at 5000 K, held it at 3200 K for 4.5 ps, cooled it to 1400 K in 9 ps and then to 100 K, and relaxed it. r²SCAN at 500 eV (PAW, Γ point, dipole correction) then relaxed it for up to 12 steps, towards 0.12 eV/Å. Atoms tagged 0 stayed where the potentials put them, and those tagged 2 moved as one body. The undoped stacks' and crystalline oxides' values were calculated beforehand in the DFT code, with the same PAW files. A threshold shift is the vacuum step of a blank, which is the same stack with a layer of HfO₂, less this stack's.", "check_against_measurements": "This method missed its check: for six elements, differences between mean shifts were 0.32 V off, where 0.25 was allowed and predicting no change gives 0.44. That supports a large change's direction, and not its size. The other quantities are unchecked. No measured shift was compared for Zr.", "limits": "There is no silicon channel, gate metal or fixed charge, and the layer was put at the interface by hand. The potentials have no explicit long-range electrostatics. PET-MAD's energies favour large dipoles more than r²SCAN's do, so it probably exaggerates differences between layers. The slab's free faces can set its gap. The melt's height is fixed by an assumed volume for each oxide, which the added thickness mostly repeats.", "note": "This is one small glass. Its step scatters from glass to glass by 0.6 to 1.2 V, depending on the layer, so only the mean of many is a prediction. A state's shares are as the DFT code divides it among the atoms, and another division would give other shares.", "zero_of_the_shifts": "The blank only adds HfO₂ to HfO₂, which should shift nothing, yet its vacuum step lies 0.26 ± 0.05 V from that of the stack with no layer, for an unknown cause. So the zero of these shifts is unsure by about that much, and those from the blank were mostly more negative than the measured ones. This layer's mean shift is negative from the blank and positive from the stack with no layer, so the calculation doesn't show which way it moves a threshold.", "threshold_shift_of_all_cells_V": {"mean": -0.092, "standard_error": 0.071, "cells": 126, "mean_from_the_stack_with_no_layer": 0.18}, "r2SCAN": {"vacuum_step_hafnia_less_silica_eV": -2.052, "slab_gap_eV": 3.738, "highest_filled_state_shares": {"O": 0.96, "Si": 0.03, "Hf": 0.01, "Ta": 0.0, "Zr": 0.01}, "lowest_empty_state_shares": {"O": 0.36, "Si": 0.0, "Hf": 0.16, "Ta": 0.48, "Zr": 0.0}, "threshold_shift_V": 0.757, "largest_force_left_eV_per_angstrom": 0.097, "dopants": {"Ta": {"effective_coordination_number": 4.7, "oxygen_bond_angstrom": 1.912, "share_of_its_oxygens_on_Si": 0.17, "share_of_its_oxygens_on_Hf": 0.62}, "Zr": {"effective_coordination_number": 4.91, "oxygen_bond_angstrom": 2.047, "share_of_its_oxygens_on_Si": 0.18, "share_of_its_oxygens_on_Hf": 0.91}}, "Si_O_Si_bridges": 44, "oxygens_on_one_Si": 9, "O_O_bonds": 0}, "structure_from_the_learned_potentials": {"cell_angstrom": [10.5, 10.5, 30.0], "elements": "O O Si O O O O Si O O O Si O O O Si O Si Si O O O O O O O Si O Si Si O O O Si O O Si O Si O Si O O O O Si O O Si O Si O O O O Si O O Si O O Si Si O O Si Si O Si Si O O O O Hf O O O O O O O O O Hf Hf O Hf Hf O O Hf O Hf O O O Hf O Hf Hf O O O O O O Hf Hf O O O Hf Hf O O Hf O Hf O O Hf O O O Hf O O O O Hf Hf O Hf O O O Hf O O O O Hf Hf O Ta Ta O O O O O Zr O O Ta O O O Zr O O O O Ta O O Ta Ta O O", "tags": "100010011000011001001011001001101010111110011001111100111000010011110011221211122212221211122112112121212221221112121211222212211112221121112121111111111111111111111111111", "positions_angstrom": [[6.389, 9.08, 10.09], [10.329, 9.98, 5.675], [3.38, 1.358, 6.378], [6.757, 5.049, 8.572], [0.445, 9.136, 10.307], [6.169, 8.656, 5.875], [4.841, 9.188, 8.057], [3.82, 0.776, 11.914], [1.907, 5.748, 13.558], [3.032, 5.545, 5.45], [8.821, 7.913, 5.751], [7.364, 7.682, 6.418], [7.902, 3.769, 6.603], [8.06, 7.237, 10.415], [3.558, 1.919, 10.769], [0.332, 0.782, 6.494], [10.494, 8.426, 7.783], [4.321, 2.055, 9.335], [10.331, 9.633, 8.873], [9.469, 2.91, 8.599], [9.082, 4.298, 10.809], [4.723, 3.605, 9.199], [5.701, 5.873, 10.719], [5.548, 0.975, 9.322], [10.488, 4.592, 6.895], [1.016, 7.548, 5.484], [10.161, 3.552, 9.92], [3.54, 8.05, 6.112], [9.413, 3.357, 7.039], [6.976, 6.61, 11.476], [0.686, 3.314, 13.435], [0.295, 0.471, 8.097], [0.229, 2.381, 10.936], [10.304, 8.426, 6.153], [4.84, 1.265, 13.136], [1.853, 0.997, 6.058], [10.449, 8.541, 11.746], [6.653, 7.781, 12.545], [1.234, 10.396, 13.554], [7.472, 7.661, 17.173], [10.338, 2.313, 12.512], [9.912, 2.078, 6.171], [6.963, 6.157, 6.115], [6.732, 3.429, 10.749], [0.843, 4.552, 9.37], [3.625, 4.202, 6.216], [1.872, 6.428, 7.616], [1.194, 10.151, 15.171], [7.715, 8.476, 9.438], [4.165, 9.983, 10.903], [5.932, 4.494, 9.837], [1.08, 8.968, 12.818], [3.558, 1.579, 7.985], [3.666, 2.724, 5.527], [1.822, 2.522, 15.796], [5.144, 9.914, 9.552], [10.475, 0.837, 13.133], [4.324, 0.111, 5.911], [2.386, 6.914, 6.132], [5.187, 4.408, 6.584], [7.48, 7.823, 8.018], [7.584, 9.004, 13.061], [4.714, 9.126, 6.456], [2.556, 3.998, 7.44], [6.889, 10.419, 12.905], [7.766, 9.024, 16.387], [7.824, 3.888, 11.881], [8.802, 2.829, 12.802], [6.7, 4.818, 6.961], [1.29, 4.928, 7.851], [4.729, 6.88, 17.455], [8.752, 9.704, 9.264], [6.446, 5.755, 24.486], [1.196, 8.509, 22.725], [8.052, 3.683, 14.873], [1.188, 5.782, 22.534], [6.642, 3.671, 20.76], [9.999, 6.987, 17.429], [4.499, 5.114, 19.239], [4.7, 8.511, 22.713], [4.698, 0.536, 22.528], [6.446, 0.505, 24.481], [0.984, 4.692, 18.576], [2.944, 5.757, 24.479], [9.949, 9.629, 23.023], [8.194, 1.792, 24.118], [9.716, 1.98, 20.702], [8.195, 7.041, 24.115], [1.129, 8.74, 20.109], [4.529, 8.994, 18.94], [5.113, 1.816, 15.785], [4.696, 1.794, 24.112], [4.695, 3.26, 22.723], [4.6, 0.019, 20.301], [6.49, 10.085, 20.914], [9.946, 8.194, 24.55], [3.385, 1.736, 20.475], [5.948, 0.214, 14.639], [6.444, 8.196, 24.537], [4.755, 3.197, 19.776], [4.696, 7.046, 24.107], [0.896, 9.319, 18.275], [6.444, 2.946, 24.547], [2.532, 7.1, 20.104], [1.192, 3.257, 22.722], [9.943, 5.752, 24.486], [8.202, 8.506, 22.725], [8.373, 7.321, 18.969], [9.941, 4.376, 23.015], [9.942, 2.944, 24.543], [3.23, 0.19, 17.308], [10.119, 9.817, 20.958], [1.363, 2.206, 20.763], [2.942, 4.377, 23.015], [6.325, 4.452, 15.62], [2.949, 8.196, 24.536], [4.013, 8.815, 16.86], [9.949, 0.504, 24.494], [8.404, 0.258, 20.355], [10.315, 7.142, 20.107], [2.943, 2.945, 24.542], [2.949, 9.629, 23.011], [8.201, 0.53, 22.537], [4.697, 5.781, 22.53], [8.654, 4.96, 18.911], [1.194, 1.793, 24.114], [2.95, 0.505, 24.479], [6.629, 10.183, 16.763], [2.508, 4.03, 20.84], [6.652, 7.004, 19.931], [6.677, 1.754, 17.332], [6.446, 4.378, 23.017], [8.192, 3.253, 22.722], [1.193, 7.043, 24.114], [8.053, 1.901, 18.963], [9.271, 9.582, 16.538], [8.193, 5.78, 22.533], [1.187, 5.619, 20.351], [1.214, 1.841, 18.797], [4.658, 9.324, 15.09], [1.191, 0.534, 22.533], [9.098, 3.839, 16.606], [6.452, 9.629, 23.012], [4.921, 4.868, 17.104], [8.409, 9.257, 19.129], [2.093, 4.052, 14.478], [10.29, 5.14, 17.23], [3.355, 3.483, 13.228], [6.129, 3.554, 18.078], [7.624, 1.808, 15.515], [10.427, 7.722, 14.925], [9.017, 9.046, 12.321], [4.744, 7.049, 19.587], [2.793, 9.686, 20.908], [7.654, 5.458, 12.339], [8.452, 3.511, 20.081], [0.949, 5.184, 15.779], [2.517, 0.542, 12.845], [5.414, 1.337, 19.02], [5.013, 3.201, 14.244], [3.626, 3.201, 17.953], [3.742, 4.462, 15.541], [9.279, 5.204, 14.266], [10.078, 4.35, 20.935], [0.552, 8.819, 16.43], [2.294, 7.99, 16.483], [7.518, 8.922, 14.741], [2.464, 1.858, 17.397], [0.141, 6.323, 13.765], [10.392, 6.928, 11.978], [6.67, 3.491, 13.251]]}, "structure_after_r2SCAN": {"cell_angstrom": [10.5, 10.5, 30.0], "elements": "O O Si O O O O Si O O O Si O O O Si O Si Si O O O O O O O Si O Si Si O O O Si O O Si O Si O Si O O O O Si O O Si O Si O O O O Si O O Si O O Si Si O O Si Si O Si Si O O O O Hf O O O O O O O O O Hf Hf O Hf Hf O O Hf O Hf O O O Hf O Hf Hf O O O O O O Hf Hf O O O Hf Hf O O Hf O Hf O O Hf O O O Hf O O O O Hf Hf O Hf O O O Hf O O O O Hf Hf O Ta Ta O O O O O Zr O O Ta O O O Zr O O O O Ta O O Ta Ta O O", "tags": "100010011000011001001011001001101010111110011001111100111000010011110011221211122212221211122112112121212221221112121211222212211112221121112121111111111111111111111111111", "positions_angstrom": [[6.42, 9.037, 10.089], [10.329, 9.98, 5.675], [3.38, 1.358, 6.378], [6.757, 5.049, 8.572], [0.581, 9.164, 10.237], [6.169, 8.656, 5.875], [4.841, 9.188, 8.057], [3.974, 0.752, 11.888], [2.208, 5.698, 13.348], [3.032, 5.545, 5.45], [8.821, 7.913, 5.751], [7.364, 7.682, 6.418], [7.902, 3.769, 6.603], [8.102, 7.156, 10.387], [3.663, 1.893, 10.763], [0.332, 0.782, 6.494], [10.494, 8.426, 7.783], [4.37, 2.038, 9.306], [10.331, 9.633, 8.873], [9.469, 2.91, 8.599], [9.197, 4.273, 10.787], [4.723, 3.605, 9.199], [5.755, 5.806, 10.764], [5.6, 0.956, 9.275], [10.488, 4.592, 6.895], [1.016, 7.548, 5.484], [10.244, 3.507, 9.882], [3.54, 8.05, 6.112], [9.413, 3.357, 7.039], [7.06, 6.522, 11.482], [0.981, 3.234, 13.279], [0.295, 0.471, 8.097], [0.344, 2.302, 10.832], [10.304, 8.426, 6.153], [5.043, 1.18, 13.087], [1.853, 0.997, 6.058], [10.663, 8.495, 11.652], [6.819, 7.704, 12.558], [1.423, 10.352, 13.478], [7.857, 7.586, 17.039], [10.554, 2.239, 12.423], [9.912, 2.078, 6.171], [6.963, 6.157, 6.115], [6.842, 3.381, 10.658], [0.895, 4.538, 9.37], [3.625, 4.202, 6.216], [1.872, 6.428, 7.616], [1.48, 10.081, 15.08], [7.744, 8.423, 9.45], [4.238, 9.956, 10.883], [5.963, 4.457, 9.832], [1.307, 8.946, 12.699], [3.558, 1.579, 7.985], [3.666, 2.724, 5.527], [2.251, 2.443, 15.572], [5.199, 9.892, 9.527], [10.639, 0.772, 13.08], [4.324, 0.111, 5.911], [2.386, 6.914, 6.132], [5.187, 4.408, 6.584], [7.48, 7.823, 8.018], [7.799, 8.924, 12.977], [4.714, 9.126, 6.456], [2.556, 3.998, 7.44], [7.126, 10.347, 12.78], [8.118, 8.977, 16.277], [7.948, 3.801, 11.799], [9.043, 2.796, 12.731], [6.7, 4.818, 6.961], [1.29, 4.928, 7.851], [5.112, 6.798, 17.291], [8.78, 9.66, 9.328], [6.964, 5.67, 24.24], [1.714, 8.424, 22.479], [8.357, 3.627, 14.698], [1.705, 5.696, 22.288], [7.114, 3.588, 20.567], [10.382, 6.875, 17.232], [4.94, 5.063, 19.08], [5.217, 8.426, 22.467], [5.216, 0.45, 22.282], [6.964, 0.42, 24.235], [1.428, 4.622, 18.3], [3.461, 5.671, 24.233], [10.466, 9.544, 22.776], [8.712, 1.707, 23.872], [10.195, 1.87, 20.47], [8.712, 6.956, 23.869], [1.614, 8.634, 19.932], [5.02, 8.91, 18.739], [5.366, 1.755, 15.739], [5.214, 1.708, 23.866], [5.212, 3.174, 22.477], [5.08, -0.056, 20.071], [6.981, 10.016, 20.679], [10.463, 8.108, 24.304], [3.813, 1.63, 20.298], [6.273, 0.186, 14.538], [6.961, 8.111, 24.291], [5.162, 3.155, 19.618], [5.213, 6.96, 23.861], [1.323, 9.2, 18.117], [6.961, 2.861, 24.3], [3.016, 7.008, 19.893], [1.709, 3.171, 22.476], [10.46, 5.666, 24.24], [8.719, 8.42, 22.479], [8.815, 7.215, 18.795], [10.459, 4.29, 22.769], [10.46, 2.859, 24.297], [3.625, 0.065, 17.171], [10.616, 9.735, 20.733], [1.834, 2.141, 20.505], [3.46, 4.292, 22.769], [6.628, 4.38, 15.438], [3.467, 8.11, 24.29], [4.355, 8.69, 16.699], [10.467, 0.418, 24.248], [8.888, 0.161, 20.127], [10.81, 7.028, 19.901], [3.461, 2.86, 24.296], [3.466, 9.543, 22.765], [8.719, 0.445, 22.291], [5.214, 5.696, 22.284], [9.12, 4.836, 18.72], [1.712, 1.707, 23.868], [3.468, 0.419, 24.233], [7.018, 10.148, 16.682], [3.039, 3.956, 20.591], [7.124, 6.896, 19.782], [7.066, 1.73, 17.181], [6.963, 4.292, 22.771], [8.71, 3.167, 22.476], [1.71, 6.958, 23.868], [8.474, 1.824, 18.789], [9.635, 9.496, 16.414], [8.711, 5.695, 22.287], [1.687, 5.521, 20.079], [1.684, 1.78, 18.541], [5.042, 9.245, 14.983], [1.709, 0.449, 22.287], [9.437, 3.694, 16.405], [6.97, 9.543, 22.766], [5.268, 4.802, 16.937], [8.883, 9.134, 18.959], [2.423, 4.009, 14.257], [10.634, 5.018, 17.029], [3.708, 3.484, 13.029], [6.532, 3.529, 17.912], [7.864, 1.729, 15.302], [10.751, 7.649, 14.756], [9.222, 8.931, 12.24], [5.21, 6.983, 19.428], [3.301, 9.572, 20.684], [7.738, 5.354, 12.33], [8.925, 3.398, 19.908], [1.239, 5.102, 15.544], [2.682, 0.58, 12.832], [5.828, 1.306, 18.832], [5.28, 3.113, 14.157], [4.037, 3.146, 17.804], [4.036, 4.417, 15.39], [9.548, 5.174, 14.118], [10.628, 4.209, 20.691], [0.898, 8.694, 16.295], [2.643, 7.867, 16.272], [7.829, 8.9, 14.644], [2.945, 1.775, 17.15], [0.435, 6.258, 13.595], [10.648, 6.877, 11.819], [6.899, 3.291, 13.122]]}, "run_times": ["melt and quench of 2 cells with the learned potential PET-MAD, 64 runs (171 atoms): 2,105 to 7,622 s each on 4 vCPUs (AMD EPYC, Intel Xeon).", "r²SCAN relaxation, 127 runs (171 atoms): 131 to 678 s each on 16 vCPUs (AMD EPYC, Intel Xeon).", "HSE06 single point, 4 runs (171 atoms): 549 to 724 s each on 16 vCPUs (AMD EPYC)."]}